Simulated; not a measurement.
{"formula": "SrPd4In6", "space_group": "P-6m2", "property": "relaxed structure and formation energy", "method": {"name": "r²SCAN", "program": "dft", "known_error": "On alloys and other crystals with few anions or none in our tests, it missed measured formation enthalpies by 0.05 eV per atom and volumes by 1.5% on average. Its competing phases and elements may have used any of our builds. Put on one zero, their energies agreed within 0.13 meV per atom in nine of ten, but about one magnetic run in fifty ended in another state."}, "notes": ["A learned potential took the relaxation's first steps, and DFT finished it. No distortion of lower symmetry was looked for, except any that an order of spins or orbitals brings, so the crystal may be unstable against one.", "The hull is built from a list of measured and predicted phases of these elements, in the same method. Most of those were relaxed by a learned potential and then loosely by DFT, which in a few left the potential's cell as it was.", "In our tests the cohesive energies of 22 transition metals missed by 0.4 eV per atom on average, and a compound carries its elements' errors in proportion.", "The states at the Fermi level are averaged over about 0.1 eV.", "A label such as Pd1 counts that element's sites, in the structure's order.", "The formation energy is relative to fcc Sr (ferromagnetic in r²SCAN, unlike the real metal; the moments lower that metal by about 8 meV per Sr atom), fcc Pd (ferromagnetic in r²SCAN, unlike the real metal; the moments lower that metal by about 10 meV per Pd atom) and tetragonal In."], "values": {"formation_energy_eV_per_atom": -0.599, "energy_above_hull_meV_per_atom": 14, "cohesive_energy_eV_per_atom": 3.56, "band_gap_eV": 0.0, "states_at_fermi_level_per_eV_per_atom": 0.33, "unenhanced_sommerfeld_coefficient_mJ_per_K2_per_mol_of_atoms": 0.78, "density_g_per_cm3": 8.57, "volume_Å3_per_atom": 21.18, "magnetic_order": "none", "dimensions_of_bonding": 3, "is_polar": false, "nearest_neighbours_Å": {"Pd–In": 2.73, "Sr–In": 3.45}, "neighbours": {"Sr": "12 In (6 at 3.45 and 6 at 3.95 Å) and 6 Pd at 3.58 Å", "Pd1": "9 In (3 at 2.73 and 6 at 2.87 Å) [tricapped trigonal prism]", "Pd2": "6 In (2 at 2.75 and 4 at 2.80 Å), 2 Pd at 2.94 Å and 2 Sr at 3.58 Å", "In1": "5 Pd (1 at 2.73 and 4 at 2.80 Å), 6 In (2 at 3.12 and 4 at 3.26 Å) and 2 Sr at 3.95 Å", "In2": "4 Pd (2 at 2.75 and 2 at 2.87 Å), 6 In (2 at 3.21 and 4 at 3.26 Å) and 2 Sr at 3.45 Å [distorted cuboctahedron]"}, "lowest_mixture_of_other_formulas": [{"formula": "Pd2In3", "space_group": "P-3m1", "share_of_atoms": 0.606, "formation_energy_eV_per_atom": -0.556, "structure_is_from": "the Materials Project"}, {"formula": "SrPdIn2", "space_group": "Cmcm", "share_of_atoms": 0.303, "formation_energy_eV_per_atom": -0.697, "structure_is_from": "the Materials Project"}, {"formula": "SrPd3In2", "space_group": "P6mm", "share_of_atoms": 0.091, "formation_energy_eV_per_atom": -0.719, "structure_is_from": "our own calculations"}], "energy_above_that_mixture_meV_per_atom": 14}, "structure": {"cell": {"a": 7.839, "c": 4.379}, "sites": [["Sr", "1a", 0, 0, 0], ["Pd", "1c", "1/3", "2/3", 0], ["Pd", "3k", 0.7917, 0.2083, 0.5], ["In", "3j", 0.5342, 0.4658, 0], ["In", "3k", 0.1966, 0.8034, 0.5]], "relaxed_in": "r²SCAN", "before_relaxation": {"source": "a guess, made by putting other elements into a known structure and scaling its cell", "space_group": "P-6m2", "cell": {"a": 7.863, "c": 4.441}, "sites": [["Sr", "1a", 0, 0, 0], ["Pd", "1c", "1/3", "2/3", 0], ["Pd", "3k", 0.7904, 0.2096, 0.5], ["In", "3j", 0.5348, 0.4652, 0], ["In", "3k", 0.1983, 0.8017, 0.5]]}}, "notes_on_the_results": {"notes": ["Another structure of this formula, one from Alexandria in space group I-42m, lies 19 meV per atom above the crystal.", "No lower state came from starting with parallel spins."]}, "run_times": {"relaxation_and_ground_state": ["The learned potential PET-MAD, first guess at the structure, which DFT may not use (11 atoms): 19 s on 4 vCPUs (AMD EPYC).", "r²SCAN single point, 5 runs (11 atoms): from 19 s (200 k-points, light settings) to 46 s (588 k-points) on 4 vCPUs (Intel Xeon), summing to 2.6 min.", "r²SCAN relaxation, 2 runs (11 atoms): 10 s (225 k-points, 6 steps) and 13 s (588 k-points, 4 steps) on 16 vCPUs.", "r²SCAN single point with band energies (11 atoms, 225 k-points, bands at 116 k-points): 10 s on 16 vCPUs (AMD EPYC).", "Together these used 20 vCPU-minutes."]}}